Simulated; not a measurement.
{"material": "amorphous SiO₂/largely crystalline HfO₂ with an oxide layer of 75% Ce and 25% Dy", "family": "dipole layers between amorphous silica and largely crystalline hafnia", "design": {"dopant": "Ce", "codopant": "Dy", "share": 25}, "added_cations_1e14_per_cm2": {"Ce": 5.44, "Dy": 1.81}, "method": "Learned potentials made this structure. NEP89 quenched the two films, and PET-MAD relaxed them, and then, with every mass set to 25 u, melted the middle of the stack at 5000 K, held it at 3200 K for 4.5 ps, cooled it to 1400 K in 9 ps and then to 100 K, and relaxed it. r²SCAN in our DFT code at 500 eV (PAW, Γ point, dipole correction) then relaxed it for up to 12 steps, towards 0.12 eV/Å. Atoms tagged 0 stayed where the potentials put them, and those tagged 2 moved as one body. The undoped stacks' and crystalline oxides' values were calculated beforehand in our DFT code, with the same PAW files. A threshold shift is the vacuum step of a blank, which is the same stack with a layer of HfO₂, less this stack's. The learned potential is poor for open 4f shells, so it melted Y in place of Dy, and only the DFT relaxation tells the two apart. There Dy is trivalent, with its 4f electrons held in the core, so their levels are left out of the gap.", "check_against_measurements": "This method missed its check: for six elements, differences between mean shifts were 0.32 V off, where 0.25 was allowed and predicting no change gives 0.44. That supports a large change's direction, and not its size. The other quantities are unchecked. No measured shift was compared for Ce. Measured with Dy alone, in other stacks: about −0.25 V from a 1 nm cap, of which an unknown share reached the interface (Van Elshocht et al., Journal of Vacuum Science and Technology B 27, 209, 2009).", "limits": "There is no silicon channel, gate metal or fixed charge, and the layer was put at the interface by hand. The potentials have no explicit long-range electrostatics. PET-MAD's energies favour large dipoles more than r²SCAN's do, so it probably exaggerates differences between layers. The slab's free faces can set its gap. The melt's height is fixed by an assumed volume for each oxide, which the added thickness mostly repeats.", "note": "This is one small glass. Its step scatters from glass to glass by 0.6 to 1.2 V, depending on the layer, so only the mean of many is a prediction. A state's shares are as our DFT code divides it among the atoms, and another division would give other shares.", "caution": "Some of these results are doubtful; see the notes after them.", "zero_of_the_shifts": "The blank only adds HfO₂ to HfO₂, which should shift nothing, yet its vacuum step lies 0.26 ± 0.05 V from that of the stack with no layer, for an unknown cause. So the zero of these shifts is unsure by about that much, and those from the blank were mostly more negative than the measured ones.", "threshold_shift_of_all_cells_V": {"mean": -0.391, "standard_error": 0.057, "cells": 126, "mean_from_the_stack_with_no_layer": -0.13}, "r2SCAN": {"vacuum_step_hafnia_less_silica_eV": -1.297, "slab_gap_eV": 1.459, "highest_filled_state_shares": {"Si": 0.0, "O": 0.95, "Hf": 0.04, "Dy": 0.0, "Ce": 0.01}, "lowest_empty_state_shares": {"Si": 0.0, "O": 0.04, "Hf": 0.0, "Dy": 0.0, "Ce": 0.96}, "threshold_shift_V": -0.725, "largest_force_left_eV_per_angstrom": 0.051, "dopants": {"Ce": {"effective_coordination_number": 4.57, "oxygen_bond_angstrom": 2.19, "share_of_its_oxygens_on_Si": 0.32, "share_of_its_oxygens_on_Hf": 0.61}, "Dy": {"effective_coordination_number": 5.08, "oxygen_bond_angstrom": 2.257, "share_of_its_oxygens_on_Si": 0.3, "share_of_its_oxygens_on_Hf": 0.5}}, "Si_O_Si_bridges": 41, "oxygens_on_one_Si": 14, "O_O_bonds": 0}, "structure_from_the_learned_potentials": {"cell_angstrom": [10.5, 10.5, 30.0], "elements": "Si O Si O Si O Si Si O O O Si O Si O O O Si O O O O Si O Si O O O O Si O O O O O O Si Si Si Si Si O O O O O Si O O O O O O O O O Si O O O Si Si O O O Si O Si O O Si Si O O Hf Hf O O Hf O Hf O O O O Hf Hf O Hf O Hf O O Hf O O O O O Hf O Hf O O O O Hf O O O O Hf O O Hf O O Hf Hf O O Hf O Hf Hf O Hf O O O Hf O O O Hf O O O O O O Hf Hf O Dy O O Ce O Dy O O O Ce O O O O O O O Ce Ce Ce O O Ce", "tags": "01010000111111011111110110011001001011101000011110000010000101001101001012122112212112211222111221112121111122121111221112221212122122122212122211111111111111111111111", "positions_angstrom": [[3.743, 9.258, 7.498], [5.215, 0.926, 10.726], [0.996, 9.025, 6.657], [4.31, 1.64, 15.912], [5.669, 6.847, 7.664], [3.729, 0.395, 7.712], [1.188, 6.043, 6.338], [9.689, 3.949, 6.106], [6.254, 9.412, 12.067], [3.717, 9.784, 12.438], [9.491, 4.186, 12.225], [8.708, 1.226, 9.574], [1.158, 8.162, 10.69], [0.443, 3.86, 11.542], [6.398, 7.084, 9.09], [5.358, 1.145, 13.252], [2.542, 2.274, 13.884], [5.558, 4.364, 12.276], [0.388, 4.617, 10.113], [9.038, 10.492, 10.56], [4.354, 4.029, 13.391], [0.548, 2.259, 11.298], [3.985, 4.706, 6.459], [6.927, 3.475, 12.517], [2.802, 1.452, 15.284], [5.349, 4.508, 5.533], [6.988, 3.467, 7.367], [8.527, 2.593, 10.452], [1.333, 0.122, 12.48], [10.188, 5.199, 8.772], [9.614, 4.097, 7.733], [6.891, 3.093, 15.347], [8.946, 6.193, 9.056], [3.477, 3.138, 6.697], [1.675, 4.355, 12.516], [4.702, 2.614, 8.779], [2.727, 3.858, 13.665], [6.988, 9.563, 16.592], [4.483, 2.327, 10.354], [4.295, 1.884, 7.394], [8.109, 3.784, 11.44], [2.595, 9.152, 6.349], [4.532, 5.652, 7.709], [8.241, 4.316, 5.401], [0.747, 9.041, 8.268], [4.928, 3.778, 10.922], [2.387, 9.684, 13.384], [8.078, 7.464, 11.189], [1.778, 8.243, 13.696], [8.18, 1.117, 6.362], [0.695, 7.567, 5.99], [9.844, 1.242, 8.372], [0.072, 10.287, 6.169], [0.232, 5.026, 5.52], [1.767, 0.131, 9.966], [2.716, 5.594, 5.934], [6.854, 4.629, 6.215], [5.634, 1.477, 6.582], [7.288, 1.22, 8.773], [5.835, 5.895, 12.712], [9.772, 1.103, 6.72], [5.132, 0.054, 12.102], [5.046, 8.304, 7.162], [3.22, 8.6, 8.892], [7.396, 4.984, 10.59], [7.649, 6.479, 9.979], [6.85, 6.189, 6.725], [1.77, 9.058, 9.511], [0.929, 5.877, 7.948], [10.278, 2.436, 5.922], [1.713, 1.143, 11.213], [7.044, 1.832, 7.277], [9.318, 10.322, 19.042], [3.033, 3.146, 22.586], [5.478, 8.305, 19.12], [1.784, 6.638, 24.173], [5.888, 4.892, 24.597], [6.763, 6.504, 18.702], [2.746, 10.111, 20.393], [0.638, 4.888, 24.599], [1.785, 3.14, 24.173], [4.113, 1.407, 20.868], [8.282, 3.139, 22.587], [7.29, 6.526, 15.09], [9.443, 4.928, 20.887], [9.696, 8.388, 23.069], [7.034, 3.14, 24.173], [2.597, 10.408, 14.845], [2.702, 3.137, 20.505], [0.64, 8.388, 24.593], [4.447, 8.392, 23.068], [5.562, 10.142, 22.783], [4.19, 4.838, 20.903], [6.052, 1.33, 15.054], [9.903, 1.55, 17.188], [0.64, 1.39, 24.596], [8.282, 6.643, 22.586], [9.532, 4.703, 17.031], [1.381, 3.117, 18.786], [2.717, 3.841, 17.228], [3.081, 4.893, 24.545], [8.108, 6.632, 20.437], [0.31, 6.636, 22.783], [1.637, 5.046, 20.396], [4.138, 8.407, 20.955], [1.66, 5.442, 17.606], [8.033, 10.084, 20.55], [9.381, 8.399, 20.898], [0.312, 3.14, 22.783], [3.031, 10.139, 22.585], [3.927, 3.22, 18.876], [9.697, 4.888, 23.07], [9.513, 6.627, 18.868], [6.711, 3.264, 18.692], [0.121, 1.421, 19.22], [1.704, 8.223, 20.123], [8.332, 1.394, 24.544], [1.783, 10.138, 24.17], [5.438, 4.937, 19.152], [1.616, 1.412, 20.7], [0.388, 7.695, 16.62], [9.697, 1.391, 23.069], [5.889, 1.39, 24.598], [7.033, 6.641, 24.172], [7.95, 3.184, 20.549], [3.082, 8.39, 24.543], [2.892, 6.652, 20.524], [3.081, 1.392, 24.538], [6.628, 10.05, 19.109], [8.328, 4.891, 24.541], [4.447, 4.891, 23.07], [6.895, 1.458, 20.663], [8.332, 8.391, 24.545], [8.281, 10.142, 22.588], [0.099, 4.836, 18.954], [5.561, 3.141, 22.784], [3.032, 6.641, 22.586], [5.89, 8.393, 24.596], [6.868, 8.236, 20.661], [0.308, 10.139, 22.783], [6.861, 4.91, 20.689], [4.449, 1.39, 23.067], [7.035, 10.14, 24.174], [5.561, 6.642, 22.782], [8.811, 6.771, 16.631], [6.718, 9.78, 14.956], [1.414, 10.378, 18.743], [5.403, 5.387, 15.231], [4.172, 6.642, 18.994], [2.088, 6.945, 15.466], [4.646, 4.726, 17.099], [1.922, 2.213, 16.371], [4.09, 10.007, 18.932], [8.456, 2.83, 16.959], [6.893, 0.74, 16.906], [8.383, 8.863, 16.972], [3.013, 2.092, 11.024], [5.762, 8.671, 17.15], [9.424, 1.417, 20.97], [8.994, 8.473, 13.481], [9.35, 3.162, 19.1], [6.932, 7.896, 13.337], [9.882, 8.877, 11.697], [0.099, 8.667, 18.565], [2.56, 4.694, 15.064], [4.244, 6.995, 15.146], [5.437, 1.285, 18.989]]}, "structure_after_r2SCAN": {"cell_angstrom": [10.5, 10.5, 30.0], "elements": "Si O Si O Si O Si Si O O O Si O Si O O O Si O O O O Si O Si O O O O Si O O O O O O Si Si Si Si Si O O O O O Si O O O O O O O O O Si O O O Si Si O O O Si O Si O O Si Si O O Hf Hf O O Hf O Hf O O O O Hf Hf O Hf O Hf O O Hf O O O O O Hf O Hf O O O O Hf O O O O Hf O O Hf O O Hf Hf O O Hf O Hf Hf O Hf O O O Hf O O O Hf O O O O O O Hf Hf O Dy O O Ce O Dy O O O Ce O O O O O O O Ce Ce Ce O O Ce", "tags": "01010000111111011111110110011001001011101000011110000010000101001101001012122112212112211222111221112121111122121111221112221212122122122212122211111111111111111111111", "positions_angstrom": [[3.743, 9.258, 7.498], [5.07, 0.913, 10.721], [0.996, 9.025, 6.657], [4.21, 1.709, 15.872], [5.669, 6.847, 7.664], [3.729, 0.395, 7.712], [1.188, 6.043, 6.338], [9.689, 3.949, 6.106], [6.138, 9.47, 12.083], [3.623, 9.81, 12.541], [9.43, 4.204, 12.231], [8.706, 1.245, 9.578], [1.15, 8.178, 10.686], [0.375, 3.876, 11.537], [6.398, 7.084, 9.09], [5.232, 1.259, 13.222], [2.422, 2.321, 13.906], [5.493, 4.4, 12.303], [0.369, 4.647, 10.124], [9.066, 10.537, 10.586], [4.244, 4.092, 13.387], [0.471, 2.285, 11.262], [3.985, 4.706, 6.459], [6.87, 3.511, 12.536], [2.684, 1.519, 15.32], [5.349, 4.508, 5.533], [6.988, 3.467, 7.367], [8.473, 2.624, 10.446], [1.263, 0.208, 12.461], [10.188, 5.199, 8.772], [9.614, 4.097, 7.733], [6.658, 3.375, 15.36], [8.946, 6.193, 9.056], [3.477, 3.138, 6.697], [1.584, 4.395, 12.517], [4.702, 2.614, 8.779], [2.626, 3.892, 13.664], [6.932, 9.871, 16.562], [4.422, 2.355, 10.351], [4.295, 1.884, 7.394], [8.044, 3.804, 11.442], [2.595, 9.152, 6.349], [4.532, 5.652, 7.709], [8.241, 4.316, 5.401], [0.747, 9.041, 8.268], [4.899, 3.79, 10.94], [2.247, 9.761, 13.422], [8.081, 7.515, 11.184], [1.504, 8.363, 13.645], [8.18, 1.117, 6.362], [0.695, 7.567, 5.99], [9.844, 1.242, 8.372], [0.072, 10.287, 6.169], [0.232, 5.026, 5.52], [1.762, 0.138, 9.966], [2.716, 5.594, 5.934], [6.854, 4.629, 6.215], [5.634, 1.477, 6.582], [7.288, 1.22, 8.773], [5.756, 5.939, 12.732], [9.772, 1.103, 6.72], [5.007, 0.105, 12.136], [5.046, 8.304, 7.162], [3.22, 8.6, 8.892], [7.368, 5.036, 10.62], [7.658, 6.513, 9.981], [6.85, 6.189, 6.725], [1.772, 9.067, 9.506], [0.929, 5.877, 7.948], [10.278, 2.436, 5.922], [1.652, 1.189, 11.174], [7.044, 1.832, 7.277], [9.185, 10.609, 19.076], [2.835, 3.462, 22.607], [5.304, 8.656, 19.091], [1.586, 6.954, 24.194], [5.69, 5.208, 24.618], [6.705, 6.724, 18.597], [2.574, 10.406, 20.39], [0.44, 5.205, 24.62], [1.587, 3.456, 24.194], [3.937, 1.712, 20.87], [8.085, 3.456, 22.608], [6.98, 6.763, 15.141], [9.268, 5.218, 20.904], [9.498, 8.704, 23.09], [6.837, 3.456, 24.194], [2.412, 10.477, 14.892], [2.533, 3.443, 20.529], [0.442, 8.705, 24.614], [4.249, 8.708, 23.089], [5.364, 10.458, 22.804], [4.015, 5.146, 20.917], [5.953, 1.557, 15.004], [9.744, 1.865, 17.204], [0.442, 1.707, 24.617], [8.084, 6.959, 22.607], [9.298, 5.046, 17.057], [1.232, 3.399, 18.789], [2.556, 4.008, 17.239], [2.883, 5.21, 24.566], [7.982, 6.939, 20.476], [0.112, 6.953, 22.804], [1.488, 5.383, 20.324], [3.956, 8.73, 20.969], [1.481, 5.634, 17.472], [7.882, 10.379, 20.564], [9.177, 8.706, 20.956], [0.115, 3.457, 22.803], [2.833, 10.456, 22.606], [3.78, 3.507, 18.911], [9.499, 5.204, 23.091], [9.408, 6.956, 18.941], [6.559, 3.564, 18.703], [-0.042, 1.72, 19.247], [1.551, 8.515, 20.055], [8.134, 1.71, 24.565], [1.586, 10.455, 24.191], [5.28, 5.227, 19.169], [1.437, 1.722, 20.735], [0.14, 7.887, 16.632], [9.5, 1.707, 23.09], [5.691, 1.706, 24.619], [6.835, 6.957, 24.193], [7.799, 3.502, 20.561], [2.884, 8.706, 24.564], [2.745, 6.978, 20.539], [2.883, 1.708, 24.559], [6.492, 10.368, 19.106], [8.131, 5.208, 24.562], [4.249, 5.208, 23.09], [6.72, 1.776, 20.67], [8.134, 8.707, 24.566], [8.083, 10.458, 22.608], [-0.07, 5.14, 18.917], [5.363, 3.457, 22.805], [2.834, 6.957, 22.607], [5.692, 8.709, 24.616], [6.678, 8.5, 20.6], [0.11, 10.456, 22.804], [6.684, 5.232, 20.694], [4.251, 1.706, 23.088], [6.837, 10.457, 24.195], [5.363, 6.959, 22.802], [8.293, 7.007, 16.904], [6.7, 10.043, 14.921], [1.282, 10.712, 18.739], [5.09, 5.6, 15.205], [4.072, 6.946, 19.013], [1.688, 6.956, 15.434], [4.468, 4.934, 17.101], [1.855, 2.3, 16.433], [3.944, 10.288, 18.928], [8.269, 3.119, 16.959], [6.798, 1.03, 16.872], [8.329, 9.188, 16.974], [2.927, 2.176, 10.99], [5.727, 8.942, 17.123], [9.235, 1.733, 20.984], [8.949, 8.53, 13.482], [9.204, 3.469, 19.104], [6.907, 7.982, 13.305], [9.93, 8.908, 11.744], [-0.032, 8.992, 18.426], [2.433, 4.742, 15.048], [3.832, 7.148, 15.206], [5.287, 1.604, 19.019]]}, "notes_on_the_results": {"known_limit": "Where our DFT code holds a lanthanide's 4f shell in the core, it uses pslibrary's PAW files with an added f projector. That projector was set by agreement with VASP, so a repeat in VASP isn't wholly independent. "}, "run_times": ["melt and quench of 2 cells with the learned potential PET-MAD, 64 runs (167 atoms): 2,269 to 6,037 s each on 4 vCPUs (AMD EPYC, Intel Xeon).", "r²SCAN relaxation in our DFT code, 127 runs (167 atoms): 453 to 4,989 s each on 16 vCPUs (AMD EPYC, Intel Xeon).", "HSE06 single point in our DFT code, 4 runs (167 atoms): 740 to 1,771 s each on 16 vCPUs (Intel Xeon).", "r²SCAN relaxation in our DFT code, with no result as it passed its time limit: 21,604 s on 16 vCPUs (Intel Xeon)."]}